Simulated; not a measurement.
{"material": "amorphous SiO₂/largely crystalline HfO₂ with an oxide layer of 50% Ce and 50% Yb, at 3.6×10¹⁴ cations/cm²", "family": "thinner and thicker dipole layers between amorphous silica and largely crystalline hafnia", "design": {"dopant": "Ce", "codopant": "Yb", "share": 50, "cations": 4}, "added_cations_1e14_per_cm2": {"Ce": 1.81, "Yb": 1.81}, "method": "Learned potentials made this structure. NEP89 quenched the two films, and PET-MAD relaxed them, and then, with every mass set to 25 u, melted the middle of the stack at 5000 K, held it at 3200 K for 4.5 ps, cooled it to 1400 K in 9 ps and then to 100 K, and relaxed it. r²SCAN in VASP at 420 eV (PAW, Γ point, dipole correction) then relaxed it for up to 12 steps, towards 0.12 eV/Å. Atoms tagged 0 stayed where the potentials put them, and those tagged 2 moved as one body. A threshold shift is the vacuum step of a blank, which is the same stack with a layer of HfO₂, less this stack's. The learned potential is poor for open 4f shells, so it melted Lu in place of Yb, and only the DFT relaxation tells the two apart. There Yb is trivalent, with its 4f electrons held in the core, so their levels are left out of the gap. Our DFT code has no PAW file of Eu, Gd or Yb with 4f in the core, so VASP calculated these cells. The undoped ones are our DFT code's. The blank's layer has as many cations as this one. What HSE06 adds to the blank is taken from a blank with eight. No cell was tested for whether bonds still join the silica to the hafnia.", "check_against_measurements": "At this dose the method failed its check. With La, Al and Y, mean shifts from the blank were 0.165 V off, where predicting no shift gives 0.166, though the three came out in the measured order. From the stack with no layer, which wasn't the check's zero, they were 0.05 V off. The measured values were interpolated or scaled from other doses, and the other elements and quantities are unchecked at this one. No measured shift was compared for Ce. No measured shift was compared for Yb.", "limits": "There is no silicon channel, gate metal or fixed charge, and the layer was put at the interface by hand. The potentials have no explicit long-range electrostatics. PET-MAD's energies favour large dipoles more than r²SCAN's do, so it probably exaggerates differences between layers. The slab's free faces can set its gap. The melt's height is fixed by an assumed volume for each oxide, which the added thickness mostly repeats.", "note": "This is one small glass. Its step scatters from glass to glass by 0.6 to 1.2 V, depending on the layer, so only the mean of many is a prediction. A state's shares are of its weight inside VASP's PAW spheres, and another division would give other shares.", "zero_of_the_shifts": "The blank only adds HfO₂ to HfO₂, which should shift nothing, yet its vacuum step lies 0.21 ± 0.05 V from that of the stack with no layer, for an unknown cause. So the zero of these shifts is unsure by about that much, and those from the blank were mostly more negative than the measured ones.", "threshold_shift_of_all_cells_V": {"mean": -0.228, "standard_error": 0.074, "cells": 122, "mean_from_the_stack_with_no_layer": -0.015}, "r2SCAN": {"vacuum_step_hafnia_less_silica_eV": -0.405, "slab_gap_eV": 1.019, "highest_filled_state_shares": {"Si": 0.0, "O": 0.92, "Hf": 0.07, "Ce": 0.0, "Yb": 0.01}, "lowest_empty_state_shares": {"Si": 0.0, "O": 0.01, "Hf": 0.0, "Ce": 0.99, "Yb": 0.0}, "threshold_shift_V": -0.942, "largest_force_left_eV_per_angstrom": 0.157, "dopants": {"Ce": {"effective_coordination_number": 3.99, "oxygen_bond_angstrom": 2.159, "share_of_its_oxygens_on_Si": 0.8, "share_of_its_oxygens_on_Hf": 0.1}, "Yb": {"effective_coordination_number": 5.82, "oxygen_bond_angstrom": 2.216, "share_of_its_oxygens_on_Si": 0.77, "share_of_its_oxygens_on_Hf": 0.38}}, "Si_O_Si_bridges": 39, "oxygens_on_one_Si": 18, "O_O_bonds": 0}, "structure_from_the_learned_potentials": {"cell_angstrom": [10.5, 10.5, 28.0], "elements": "Si O Si O O Si Si O Si O O O O Si O Si O O O O Si O Si O O Si Si Si O O O O Si O O Si O O O Si O O O Si O Si O O O O O O O Si Si O O O O O O O Si Si Si O Si O O Si O O Hf Hf Hf Hf Hf O O O Hf Hf O Hf Hf O O O O O O Hf O O O O O O Hf Hf O Hf O O O O O O Hf O O O Hf O Hf O Hf Hf O O O O O Hf O Hf O O O O O Hf Hf O Hf Hf O O O O O O O O O O Ce O Ce Yb O Yb O O O", "tags": "11110010100100000000010111100001010100101010001010110011000111111111001122212222211122112112121211111212111212122212112122121212122112212111212211111111111", "positions_angstrom": [[7.034, 4.788, 9.052], [5.399, 0.62, 11.512], [0.289, 1.612, 11.53], [10.067, 0.907, 15.27], [0.617, 8.298, 5.799], [5.634, 7.336, 8.48], [5.655, 4.852, 12.432], [6.863, 6.361, 8.929], [8.463, 4.902, 17.019], [8.092, 10.269, 7.876], [0.619, 5.64, 5.935], [6.676, 8.804, 11.654], [3.835, 1.949, 5.309], [0.667, 4.243, 6.765], [4.625, 6.351, 7.654], [8.202, 0.136, 6.281], [4.425, 3.103, 7.55], [7.179, 9.641, 5.469], [0.771, 4.534, 8.363], [8.822, 2.155, 8.51], [4.677, 1.736, 8.389], [5.617, 4.274, 9.574], [8.435, 2.931, 7.143], [2.221, 9.461, 10.258], [6.954, 3.872, 12.198], [4.107, 4.007, 10.013], [0.68, 2.095, 15.256], [1.352, 7.004, 6.395], [7.817, 1.752, 6.158], [5.42, 7.312, 5.308], [9.778, 3.491, 6.443], [9.641, 5.124, 15.969], [3.579, 0.453, 5.952], [9.226, 5.294, 12.301], [2.006, 3.444, 6.332], [5.416, 7.817, 11.354], [9.753, 10.49, 5.801], [1.272, 7.04, 8.028], [5.004, 7.942, 9.793], [5.799, 8.831, 5.874], [4.005, 8.189, 12.021], [2.869, 7.014, 5.846], [0.154, 0.591, 12.722], [7.788, 0.97, 8.924], [6.238, 1.427, 8.713], [0.658, 9.84, 6.297], [8.235, 4.437, 10.035], [2.009, 0.063, 5.742], [0.902, 6.0, 10.623], [0.725, 9.852, 7.906], [7.834, 0.469, 10.475], [2.834, 10.336, 12.776], [3.978, 0.544, 7.53], [3.627, 3.347, 6.155], [2.651, 9.048, 11.788], [0.358, 0.854, 10.076], [5.976, 8.555, 7.467], [4.214, 4.76, 5.556], [7.401, 4.099, 7.666], [1.634, 7.802, 19.042], [10.192, 8.769, 10.285], [3.916, 2.35, 9.777], [8.455, 4.072, 11.586], [1.491, 5.761, 9.154], [6.862, 10.463, 11.721], [5.878, 6.307, 11.731], [0.713, 9.819, 9.584], [1.452, 8.334, 12.591], [4.566, 9.791, 5.391], [4.319, 6.324, 6.051], [1.65, 2.561, 11.686], [3.005, 5.051, 9.473], [6.861, 4.413, 21.161], [9.449, 2.66, 22.259], [4.198, 9.662, 22.252], [3.048, 7.785, 17.113], [9.451, 9.66, 22.257], [8.302, 0.913, 22.685], [5.452, 6.161, 20.676], [2.731, 6.162, 20.872], [1.615, 4.413, 21.163], [6.271, 6.152, 18.491], [4.45, 6.129, 17.762], [6.563, 2.473, 17.77], [9.448, 6.159, 22.259], [5.492, 4.416, 22.636], [5.369, 5.01, 13.968], [6.585, 4.281, 19.057], [0.242, 7.915, 22.625], [6.923, 5.411, 16.61], [0.55, 3.333, 14.232], [1.615, 7.913, 21.156], [3.053, 9.643, 18.339], [8.301, 4.413, 22.687], [1.47, 9.123, 16.424], [0.242, 4.408, 22.633], [6.846, 8.09, 19.027], [2.092, 1.284, 15.072], [0.946, 9.722, 18.321], [8.259, 9.56, 18.304], [1.44, 1.125, 19.014], [6.864, 7.908, 21.157], [7.851, 9.486, 16.413], [2.728, 2.665, 20.875], [4.966, 8.604, 17.107], [3.507, 6.871, 15.415], [7.245, 1.722, 16.053], [0.204, 2.655, 20.677], [0.011, 2.524, 18.539], [7.982, 6.159, 20.865], [9.625, 8.71, 13.802], [5.449, 2.671, 20.676], [6.865, 0.913, 21.157], [2.728, 9.663, 20.864], [4.949, 9.945, 18.456], [5.491, 0.914, 22.624], [8.144, 0.349, 15.045], [3.797, 2.195, 15.94], [8.302, 7.906, 22.685], [8.692, 5.937, 18.265], [7.977, 2.664, 20.871], [3.052, 7.916, 22.682], [6.838, 0.673, 18.91], [4.199, 2.664, 22.262], [9.811, 8.351, 18.36], [1.612, 0.912, 21.158], [1.023, 5.94, 13.748], [3.051, 0.911, 22.683], [4.77, 1.15, 17.411], [0.2, 9.664, 20.672], [5.492, 7.913, 22.628], [4.666, 5.312, 15.797], [1.101, 5.05, 15.446], [3.051, 4.416, 22.692], [4.2, 6.163, 22.261], [0.181, 6.349, 18.573], [5.451, 9.658, 20.669], [1.436, 6.302, 17.006], [0.787, 4.392, 18.972], [9.646, 0.544, 18.219], [0.207, 6.158, 20.678], [3.004, 4.092, 15.566], [0.242, 0.908, 22.631], [7.974, 9.66, 20.875], [9.593, 2.857, 11.618], [4.303, 4.127, 11.682], [9.935, 7.629, 12.155], [5.141, 3.5, 16.766], [3.792, 1.693, 12.385], [0.756, 4.497, 12.284], [8.589, 3.352, 17.657], [1.007, 9.797, 14.255], [4.674, 1.93, 14.253], [0.806, 2.838, 16.705], [7.461, 0.294, 13.174]]}, "structure_after_r2SCAN": {"cell_angstrom": [10.5, 10.5, 28.0], "elements": "Si O Si O O Si Si O Si O O O O Si O Si O O O O Si O Si O O Si Si Si O O O O Si O O Si O O O Si O O O Si O Si O O O O O O O Si Si O O O O O O O Si Si Si O Si O O Si O O Hf Hf Hf Hf Hf O O O Hf Hf O Hf Hf O O O O O O Hf O O O O O O Hf Hf O Hf O O O O O O Hf O O O Hf O Hf O Hf Hf O O O O O Hf O Hf O O O O O Hf Hf O Hf Hf O O O O O O O O O O Ce O Ce Yb O Yb O O O", "tags": "11110010100100000000010111100001010100101010001010110011000111111111001122212222211122112112121211111212111212122212112122121212122112212111212211111111111", "positions_angstrom": [[6.994, 4.786, 9.034], [5.284, 0.646, 11.41], [0.177, 1.678, 11.436], [9.743, 1.138, 15.133], [0.617, 8.298, 5.799], [5.634, 7.336, 8.48], [5.544, 4.904, 12.42], [6.863, 6.361, 8.929], [8.087, 5.218, 16.838], [8.092, 10.269, 7.876], [0.619, 5.64, 5.935], [6.584, 8.871, 11.682], [3.835, 1.949, 5.309], [0.667, 4.243, 6.765], [4.625, 6.351, 7.654], [8.202, 0.136, 6.281], [4.425, 3.103, 7.55], [7.179, 9.641, 5.469], [0.771, 4.534, 8.363], [8.822, 2.155, 8.51], [4.677, 1.736, 8.389], [5.57, 4.289, 9.543], [8.435, 2.931, 7.143], [2.178, 9.549, 10.269], [6.842, 3.91, 12.213], [4.063, 4.035, 9.972], [0.381, 2.296, 15.134], [1.352, 7.004, 6.395], [7.817, 1.752, 6.158], [5.42, 7.312, 5.308], [9.778, 3.491, 6.443], [9.271, 5.368, 15.773], [3.579, 0.453, 5.952], [9.115, 5.329, 12.24], [2.006, 3.444, 6.332], [5.347, 7.863, 11.355], [9.753, 10.49, 5.801], [1.272, 7.04, 8.028], [4.989, 7.962, 9.779], [5.799, 8.831, 5.874], [3.924, 8.239, 11.996], [2.869, 7.014, 5.846], [0.036, 0.667, 12.625], [7.788, 0.97, 8.924], [6.238, 1.427, 8.713], [0.658, 9.84, 6.297], [8.158, 4.404, 10.032], [2.009, 0.063, 5.742], [0.854, 6.042, 10.589], [0.725, 9.852, 7.906], [7.792, 0.478, 10.479], [2.747, 10.403, 12.797], [3.978, 0.544, 7.53], [3.627, 3.347, 6.155], [2.57, 9.107, 11.806], [0.283, 0.9, 9.998], [5.976, 8.555, 7.467], [4.214, 4.76, 5.556], [7.401, 4.099, 7.666], [1.278, 8.128, 18.829], [10.15, 8.795, 10.22], [3.877, 2.371, 9.75], [8.344, 4.088, 11.589], [1.464, 5.784, 9.14], [6.754, 10.527, 11.69], [5.812, 6.347, 11.708], [0.673, 9.853, 9.567], [1.337, 8.431, 12.568], [4.566, 9.791, 5.391], [4.319, 6.324, 6.051], [1.546, 2.622, 11.586], [2.978, 5.086, 9.437], [6.468, 4.775, 20.932], [9.055, 3.021, 22.031], [3.805, 10.024, 22.024], [2.738, 8.054, 16.94], [9.057, 10.021, 22.028], [7.908, 1.275, 22.456], [5.059, 6.522, 20.448], [2.337, 6.524, 20.643], [1.221, 4.774, 20.935], [5.906, 6.534, 18.28], [4.076, 6.416, 17.589], [6.184, 2.844, 17.66], [9.054, 6.52, 22.03], [5.099, 4.777, 22.407], [5.155, 5.128, 13.921], [6.221, 4.67, 18.853], [-0.151, 8.276, 22.397], [6.54, 5.72, 16.425], [0.271, 3.497, 14.073], [1.222, 8.275, 20.927], [2.772, 9.914, 18.164], [7.907, 4.774, 22.459], [1.166, 9.397, 16.282], [-0.152, 4.77, 22.405], [6.461, 8.475, 18.822], [1.8, 1.488, 15.025], [0.654, 10.043, 18.132], [7.964, 9.936, 18.232], [1.098, 1.461, 18.798], [6.47, 8.269, 20.929], [7.441, 9.892, 16.368], [2.334, 3.026, 20.647], [4.645, 8.838, 16.89], [3.209, 7.162, 15.234], [6.891, 2.164, 15.917], [-0.19, 3.016, 20.449], [-0.353, 2.864, 18.357], [7.589, 6.52, 20.637], [9.511, 8.735, 13.728], [5.056, 3.032, 20.447], [6.472, 1.274, 20.929], [2.334, 10.025, 20.635], [4.67, 10.208, 18.223], [5.098, 1.276, 22.396], [7.785, 0.74, 15.032], [3.478, 2.469, 15.799], [7.908, 8.267, 22.456], [8.334, 6.31, 18.031], [7.584, 3.026, 20.642], [2.658, 8.278, 22.454], [6.488, 1.045, 18.742], [3.805, 3.026, 22.033], [9.486, 8.704, 18.145], [1.219, 1.274, 20.929], [0.794, 6.07, 13.61], [2.658, 1.273, 22.454], [4.466, 1.417, 17.197], [-0.193, 10.025, 20.443], [5.099, 8.275, 22.4], [4.306, 5.584, 15.649], [0.74, 5.24, 15.343], [2.658, 4.778, 22.464], [3.806, 6.525, 22.033], [-0.184, 6.699, 18.349], [5.057, 10.02, 20.44], [1.089, 6.587, 16.798], [0.411, 4.745, 18.756], [9.303, 0.91, 18.043], [-0.186, 6.52, 20.45], [2.667, 4.356, 15.391], [-0.152, 1.269, 22.403], [7.581, 10.022, 20.647], [9.482, 2.882, 11.564], [4.221, 4.162, 11.636], [9.833, 7.659, 12.109], [4.733, 3.804, 16.677], [3.654, 1.738, 12.243], [0.643, 4.557, 12.209], [8.223, 3.694, 17.545], [0.782, 9.931, 14.163], [4.379, 2.185, 14.116], [0.449, 3.153, 16.527], [7.274, 0.48, 13.136]]}, "run_times": ["melt and quench of 2 cells with the learned potential PET-MAD, 64 runs (155 atoms): 1,972 to 4,486 s each on 4 vCPUs (AMD EPYC, Intel Xeon).", "r²SCAN relaxation in VASP, 128 runs (155 atoms): 1,279 to 12,850 s each on 16 vCPUs (AMD EPYC, Intel Xeon).", "HSE06 single point in VASP, 4 runs (155 atoms): 1,274 to 2,523 s each on 16 vCPUs (AMD EPYC, Intel Xeon)."]}